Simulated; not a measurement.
{"formula": "Ca2ZrF8", "space_group": "I-42m", "property": "Raman spectrum", "method": {"name": "harmonic modes at Γ, from force constants, Born charges and Raman tensors by perturbation theory in r²SCAN, with Placzek's formula for a powder's areas at 532 nm and 300 K, off resonance", "program": "The DFT code, with our own scripts for the modes, their symmetries and their areas", "known_error": "In our tests on 40 insulators, half of 110 measured Raman lines were met within 1.4%, and nine in ten within 7%; the line of largest area was the one that is measured strongest in 8 of 10 crystals (whose spectra we took from memory), and no efficiency was set against a measured one."}, "notes": ["Strongest means of largest area. Widths aren't calculated, and a narrow line may stand taller.", "Only a few kinds of bond are examined in naming a mode's motion, so it may also stretch others.", "Stability away from Γ wasn't calculated.", "The remaining notes are on the crystal's structure and ground state.", "The gap of a halide in r²SCAN is typically 25 to 35% too narrow, by our tests."], "caution": "Some of these results are doubtful; see the notes after them.", "values": {"lines_allowed_by_symmetry": 20, "strongest_line_cm-1": 595, "strongest_line_percent_of_area": 40, "strongest_line_efficiency_1e-9_per_cm_per_sr": 17, "total_efficiency_1e-9_per_cm_per_sr": 42, "lines": [{"frequency_cm-1": 83, "symmetry": "E", "area_percent_of_strongest": 7, "kinetic_energy_and_motion": "F 72%, Ca 28%"}, {"frequency_cm-1": 107, "symmetry": "B1", "area_percent_of_strongest": 7, "kinetic_energy_and_motion": "F 100%; bends ZrF₈ groups"}, {"frequency_cm-1": 141, "symmetry": "E", "area_percent_of_strongest": "<1", "kinetic_energy_and_motion": "F 92%; bends ZrF₈ groups"}, {"frequency_cm-1": 166, "symmetry": "A1", "area_percent_of_strongest": 1, "kinetic_energy_and_motion": "F 65%, Ca 35%; bends ZrF₈ groups"}, {"frequency_cm-1": 179, "symmetry": "B2", "area_percent_of_strongest": "<1", "kinetic_energy_and_motion": "F 69%, Ca 23%"}, {"frequency_cm-1": 199, "symmetry": "E", "area_percent_of_strongest": 3, "kinetic_energy_and_motion": "Ca 68%, F 20%"}, {"frequency_cm-1": 255, "symmetry": "E", "area_percent_of_strongest": 5, "kinetic_energy_and_motion": "F 85%; stretches Zr–F antisymmetrically"}, {"frequency_cm-1": 271, "symmetry": "E", "area_percent_of_strongest": 2, "kinetic_energy_and_motion": "F 91%; bends ZrF₈ groups"}, {"frequency_cm-1": 273, "symmetry": "B1", "area_percent_of_strongest": 23, "kinetic_energy_and_motion": "F 100%; bends ZrF₈ groups"}, {"frequency_cm-1": 276, "symmetry": "B2", "area_percent_of_strongest": 2, "kinetic_energy_and_motion": "Zr 55%, Ca 28%, F 17%"}, {"frequency_cm-1": 306, "symmetry": "E", "area_percent_of_strongest": 2, "kinetic_energy_and_motion": "Ca 64%, Zr 19%, F 17%"}, {"frequency_cm-1": 311, "symmetry": "A1", "area_percent_of_strongest": 11, "kinetic_energy_and_motion": "F 100%; stretches Zr–F antisymmetrically"}, {"frequency_cm-1": 312, "symmetry": "A1", "area_percent_of_strongest": "<1", "kinetic_energy_and_motion": "Ca 60%, F 40%"}, {"frequency_cm-1": 336, "symmetry": "B2", "area_percent_of_strongest": 7, "kinetic_energy_and_motion": "F 88%; bends ZrF₈ groups"}, {"frequency_cm-1": 347, "symmetry": "E", "area_percent_of_strongest": 28, "kinetic_energy_and_motion": "F 95%; bends ZrF₈ groups"}, {"frequency_cm-1": 383, "symmetry": "A1", "area_percent_of_strongest": 43, "kinetic_energy_and_motion": "F 96%; bends ZrF₈ groups"}, {"frequency_cm-1": 388, "symmetry": "B2", "area_percent_of_strongest": 3, "kinetic_energy_and_motion": "F 85%; bends ZrF₈ groups"}, {"frequency_cm-1": 510, "symmetry": "E", "area_percent_of_strongest": 2, "kinetic_energy_and_motion": "F 82%, Zr 16%; stretches Zr–F antisymmetrically"}, {"frequency_cm-1": 520, "symmetry": "B2", "area_percent_of_strongest": "<1", "kinetic_energy_and_motion": "F 95%; stretches Zr–F antisymmetrically"}, {"frequency_cm-1": 595, "symmetry": "A1", "area_percent_of_strongest": 100, "kinetic_energy_and_motion": "F 99%; stretches Zr–F"}], "optical_modes_by_where_symmetry_allows_them": {"Raman": "5A1 + 2B1", "Raman and infrared": "5B2 + 8E", "neither Raman nor infrared": "2A2"}, "mean_electronic_permittivity": 2.28}, "structure": {"cell": {"a": 5.2, "c": 11.217}, "sites": [["Ca", "4e", 0, 0, 0.3274], ["Zr", "2a", 0, 0, 0], ["F", "8i", 0.1792, 0.1792, 0.1633], ["F", "8i", 0.2393, 0.2393, 0.4442]], "relaxed_in": "r²SCAN", "starting_structure": "a calculated one, made by putting other elements into a structure from the Materials Project or the Crystallography Open Database and relaxing it with the learned potential PET-OMat"}, "ground_state": {"method": "r²SCAN", "program": "dft", "energy_above_hull_meV_per_atom": 35, "magnetic_order": "none"}, "notes_on_the_results": {"notes": ["In the vibration at 595 cm⁻¹, with the largest move of an atom taken as 0.1 Å, the first-order changes of length include +0.03 to +0.10 Å for Zr–F (2.02 to 2.26 Å long, and changing most at 2.02) and −0.10 to −0.01 Å for Ca–F (2.19 to 2.36 Å long, and changing most at 2.19).", "For the three strongest lines, the sites with at least 15% of the kinetic energy are: F2 (89%) in the A1 line at 595 cm⁻¹; F1 (84%) in the A1 line at 383 cm⁻¹; F1 (74%) and F2 (21%) in the E line at 347 cm⁻¹. An element's sites are numbered in the structure's order.", "The lowest frequency is too near zero to tell whether the crystal would distort, since for such a vibration a real one under 29 cm⁻¹ can't be told from an imaginary one.", "Polar modes are given at their transverse frequencies, with only the Raman area that is scattered within about 15 cm⁻¹ of those. Their longitudinal and oblique waves scatter at other frequencies, up to 627 cm⁻¹, and are left out of the lines, the total and the shares.", "An imaginary mode, A2 at 19i cm⁻¹, isn't Raman-active, and so isn't among the lines."]}, "run_times": {"this_property": ["r²SCAN DFPT Γ-point phonons, permittivity and Born charges with their ground state (11 atoms, 75 k-points, further k-points of its own for the field's response): 16 s on 16 vCPUs (AMD EPYC).", "r²SCAN DFPT Raman tensors and χ⁽²⁾ with their ground state (11 atoms, 3×3×3 k-mesh, 4×4×4 k-mesh for the density and further k-points of its own for the field's response): 42 s on 16 vCPUs (Intel Xeon).", "Together these used 15 vCPU-minutes."]}}